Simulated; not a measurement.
{"material": "amorphous Al₀.₇Mg₀.₃O₁.₃₅ on GaAs", "family": "amorphous insulators on silicon, germanium and other cubic channels", "design": {"channel": "GaAs", "host": "Al", "guest": "Mg", "share": 0.3, "nitrogen": 0}, "what": "one periodic stack of amorphous Al₀.₇Mg₀.₃O₁.₃₅ and GaAs(001), with two interfaces", "formula": "Al46Ga48Mg20As40O101", "method": "A stack is periodic, with two abrupt interfaces on GaAs(001), and has no native oxide, interlayer, hydrogen or fixed charge. Both of the channel's faces end in Ga. The insulator has just enough extra anions to take the electrons of the faces' cut bonds. The insulator was melted and quenched between the faces by the learned potential PET-MAD, with every mass set to 25 u, under restraints that keep the channel whole, its back bonds free of anions, the anions apart and the film unpolarised. Then r²SCAN relaxed it for up to about eight steps at one k-point, with the channel's inner planes held, and lined up the two sides by the potentials at their atoms. The insulator's edges are medians over 6 cells of the glass alone, which PET-MAD quenched and r²SCAN relaxed. They are from PBE0 with 1/ε∞ of exact exchange, in one snapshot of PET-MAD's zero-point and 300 K vibrations. The channel's edges are HSE06's at r²SCAN's lattice, with the valence edge raised as spin–orbit coupling raises r²SCAN's. The code is our DFT code, but for the channel's lattice and spin–orbit shift and the glass's ε∞, which are VASP's.", "check_against_measurements": {"summary": "This method failed its check, against internal photoemission from one group on 12 channels and photoemission from seven groups on silicon. Between channels, a change in the insulator's conduction edge over the channel's valence edge was 0.68 eV off (root mean square), where 0.5 was allowed and predicting no change gives 0.70. A change of insulator was 0.69 eV off for electrons, against 0.64, and 0.87 for holes, against 0.92. Without silica, both were about twice as far off as predicting no change. Against internal photoemission, the conduction edges of insulators other than silica lay 0.5 eV too low on silicon, on average, and 0.5 eV too high on germanium. Barriers for holes were 0.7 eV too high on average, and Al₂O₃'s and HfO₂'s on silicon 0.9 to 2.3 eV too high. Nine of the alloy channels weren't compared, SiGe among them. The channel's gap, which the barrier for electrons subtracts, is unchecked, as are the density, the permittivity and the bonds.", "properties": {}}, "caveats": ["The potential feels no long-range field, and it sets where the ions near the interface end up, and so the interface's dipole. Melting eight pairs again in r²SCAN moved their mean barriers by up to 0.7 eV, and the standard errors leave that out.", "A stack has a gap if r²SCAN gives it over 0.3 eV at its one k-point. The others are averaged in, and the mean is unsound if they are the majority.", "By our own rule, a cell is partly crystallised if its cations' strongest Bragg peak is over half a perfect crystal's. Glassy ones have 0.15 to 0.4 of it, and some lie between.", "The hybrid's gaps of these glasses can miss those of real films by about 2 eV either way. Silica's is 9.9 eV against a measured 8.9 (Afanas'ev and Stesmans, 2000)."], "against_photoemission": "This very pair wasn't compared. In the check's Al₂O₃ on GaAs, the insulator's conduction edge over the channel's valence edge is 0.12 eV below one group's measured value, and the barrier for holes is 1.19 eV above what follows from that group's gap of the insulator. This design may miss by another amount.", "this_stack": {"electron_barrier_ev": 2.07, "hole_barrier_ev": 3.654, "r2scan_gap_at_one_k_point_ev": 1.708}, "mean_of_all_stacks": {"electron_barrier_ev": 2.121, "hole_barrier_ev": 3.603, "percent_with_a_gap": 100.0}, "partly_crystallised": false, "strongest_bragg_peak_of_the_cations": 0.195, "mean_atom_of_the_channel_faces": {"bonds_to_insulator_anions": 1.938, "bonds_to_insulator_cations": 0.375, "bonds_along_the_face": 0.0, "share_with_under_four_bonds": 0.062}, "largest_force_left_ev_angstrom": 0.045, "quench_ps": 14.4, "structure_from_learned_potential": {"lattice_angstrom": [[11.336, 0.0, 0.0], [0.0, 11.336, 0.0], [0.0, 0.0, 32.547]], "sites_fractional": [["Ga", 0.0007, 0.011, 0.4418], ["Ga", 0.2126, 0.1987, 0.4292], ["Ga", 0.0127, 0.5185, 0.435], ["Ga", 0.2198, 0.7429, 0.4313], ["Ga", 0.5207, 0.0241, 0.4432], ["Ga", 0.7287, 0.2479, 0.4335], ["Ga", 0.4942, 0.5215, 0.4332], ["Ga", 0.7343, 0.7264, 0.4251], ["As", 0.1225, 0.3694, 0.3951], ["As", 0.3801, 0.1167, 0.3945], ["As", 0.1051, 0.8786, 0.3909], ["As", 0.3655, 0.635, 0.3898], ["As", 0.6196, 0.3859, 0.3919], ["As", 0.8717, 0.1269, 0.396], ["As", 0.6219, 0.8833, 0.3932], ["As", 0.8788, 0.6173, 0.3874], ["Ga", 0.9969, 0.2481, 0.3493], ["Ga", 0.2469, 0.9943, 0.3492], ["Ga", 0.9973, 0.7507, 0.3458], ["Ga", 0.2501, 0.4979, 0.3489], ["Ga", 0.499, 0.2516, 0.3493], ["Ga", 0.7508, 0.9996, 0.3492], ["Ga", 0.4993, 0.7549, 0.3485], ["Ga", 0.7481, 0.4955, 0.3464], ["As", 0.125, 0.125, 0.3048], ["As", 0.375, 0.375, 0.3048], ["As", 0.125, 0.625, 0.3048], ["As", 0.375, 0.875, 0.3048], ["As", 0.625, 0.125, 0.3048], ["As", 0.875, 0.375, 0.3048], ["As", 0.625, 0.625, 0.3048], ["As", 0.875, 0.875, 0.3048], ["Ga", 0.0, 0.0, 0.2612], ["Ga", 0.25, 0.25, 0.2612], ["Ga", 0.0, 0.5, 0.2612], ["Ga", 0.25, 0.75, 0.2612], ["Ga", 0.5, 0.0, 0.2612], ["Ga", 0.75, 0.25, 0.2612], ["Ga", 0.5, 0.5, 0.2612], ["Ga", 0.75, 0.75, 0.2612], ["As", 0.125, 0.375, 0.2177], ["As", 0.375, 0.125, 0.2177], ["As", 0.125, 0.875, 0.2177], ["As", 0.375, 0.625, 0.2177], ["As", 0.625, 0.375, 0.2177], ["As", 0.875, 0.125, 0.2177], ["As", 0.625, 0.875, 0.2177], ["As", 0.875, 0.625, 0.2177], ["Ga", 0.0, 0.25, 0.1742], ["Ga", 0.25, 0.0, 0.1742], ["Ga", 0.0, 0.75, 0.1742], ["Ga", 0.25, 0.5, 0.1742], ["Ga", 0.5, 0.25, 0.1742], ["Ga", 0.75, 0.0, 0.1742], ["Ga", 0.5, 0.75, 0.1742], ["Ga", 0.75, 0.5, 0.1742], ["As", 0.125, 0.125, 0.1306], ["As", 0.375, 0.375, 0.1306], ["As", 0.125, 0.625, 0.1306], ["As", 0.375, 0.875, 0.1306], ["As", 0.625, 0.125, 0.1306], ["As", 0.875, 0.375, 0.1306], ["As", 0.625, 0.625, 0.1306], ["As", 0.875, 0.875, 0.1306], ["Ga", 0.0009, 0.9977, 0.085], ["Ga", 0.2529, 0.2513, 0.088], ["Ga", 0.9983, 0.5051, 0.0884], ["Ga", 0.2472, 0.7509, 0.0839], ["Ga", 0.5041, 0.0012, 0.0861], ["Ga", 0.7479, 0.2518, 0.0867], ["Ga", 0.4962, 0.5053, 0.0845], ["Ga", 0.7482, 0.7551, 0.0858], ["As", 0.1295, 0.3835, 0.0469], ["As", 0.3897, 0.1413, 0.0451], ["As", 0.1233, 0.8758, 0.0379], ["As", 0.3717, 0.6283, 0.0358], ["As", 0.6286, 0.384, 0.0425], ["As", 0.8729, 0.1264, 0.0423], ["As", 0.6273, 0.8793, 0.0389], ["As", 0.8865, 0.6402, 0.0443], ["Ga", 0.9765, 0.2855, 0.0088], ["Ga", 0.2666, 0.0096, 0.0065], ["Ga", 0.0216, 0.727, 0.9903], ["Ga", 0.2222, 0.512, 0.9943], ["Ga", 0.528, 0.2468, 0.9956], ["Ga", 0.7355, 0.0258, 0.9953], ["Ga", 0.4726, 0.7872, 0.9953], ["Ga", 0.7698, 0.5074, 0.005], ["Mg", 0.6955, 0.265, 0.6263], ["Mg", 0.6636, 0.4506, 0.5551], ["O", 0.8461, 0.4325, 0.8331], ["Mg", 0.6468, 0.4285, 0.9258], ["O", 0.8192, 0.4867, 0.6585], ["O", 0.2665, 0.0949, 0.7559], ["Al", 0.8925, 0.5477, 0.7014], ["Al", 0.8864, 0.3771, 0.5149], ["O", 0.4677, 0.0756, 0.816], ["Al", 0.1313, 0.6292, 0.7928], ["O", 0.5134, 0.0181, 0.901], ["O", 0.9163, 0.8924, 0.7305], ["O", 0.0589, 0.6628, 0.5368], ["O", 0.8864, 0.2606, 0.6266], ["O", 0.843, 0.1608, 0.8406], ["O", 0.9765, 0.9431, 0.4936], ["O", 0.2091, 0.3177, 0.7289], ["O", 0.2361, 0.7399, 0.7998], ["Al", 0.2737, 0.9263, 0.6026], ["Al", 0.8799, 0.769, 0.6357], ["Al", 0.2061, 0.1682, 0.7121], ["Mg", 0.5506, 0.6881, 0.894], ["Al", 0.1177, 0.7411, 0.5788], ["Al", 0.9341, 0.3852, 0.9316], ["Al", 0.1378, 0.4574, 0.7215], ["Al", 0.6815, 0.17, 0.5143], ["Al", 0.1299, 0.3494, 0.5615], ["O", 0.5112, 0.0841, 0.7226], ["Al", 0.5003, 0.1123, 0.5857], ["Al", 0.5401, 0.3576, 0.7525], ["O", 0.4812, 0.9421, 0.4891], ["O", 0.1538, 0.0177, 0.6198], ["O", 0.646, 0.2399, 0.7617], ["O", 0.7978, 0.3287, 0.9096], ["Al", 0.4827, 0.7667, 0.6532], ["O", 0.5673, 0.701, 0.6133], ["O", 0.8169, 0.7779, 0.8025], ["O", 0.197, 0.5421, 0.6826], ["Al", 0.4144, 0.0525, 0.7648], ["Al", 0.6779, 0.733, 0.5761], ["O", 0.2078, 0.442, 0.5251], ["O", 0.7384, 0.2325, 0.5634], ["Al", 0.1634, 0.0352, 0.9059], ["O", 0.8909, 0.9221, 0.8693], ["O", 0.9388, 0.4879, 0.4831], ["O", 0.3634, 0.464, 0.6316], ["Mg", 0.9376, 0.2621, 0.6881], ["Mg", 0.1519, 0.9412, 0.5053], ["O", 0.6022, 0.9897, 0.5926], ["Mg", 0.4631, 0.2551, 0.8398], ["Al", 0.192, 0.3105, 0.8668], ["O", 0.3263, 0.6288, 0.5162], ["Al", 0.647, 0.7058, 0.4987], ["O", 0.0483, 0.9752, 0.934], ["Al", 0.6883, 0.5649, 0.6404], ["O", 0.6216, 0.1478, 0.4592], ["Al", 0.6469, 0.6147, 0.7347], ["O", 0.5068, 0.5218, 0.9042], ["O", 0.505, 0.2401, 0.616], ["O", 0.1646, 0.8084, 0.7093], ["O", 0.2808, 0.9279, 0.8963], ["O", 0.6336, 0.2443, 0.8555], ["O", 0.6951, 0.9876, 0.7495], ["O", 0.9893, 0.2863, 0.5433], ["O", 0.4947, 0.7808, 0.9392], ["O", 0.2525, 0.836, 0.4745], ["O", 0.7763, 0.2877, 0.4886], ["Al", 0.7708, 0.8386, 0.8499], ["O", 0.9906, 0.4252, 0.7091], ["O", 0.2209, 0.1109, 0.9673], ["Mg", 0.2958, 0.8175, 0.849], ["Al", 0.2683, 0.3545, 0.7788], ["O", 0.3508, 0.8325, 0.6333], ["Al", 0.213, 0.509, 0.6299], ["Mg", 0.3096, 0.782, 0.7444], ["O", 0.8784, 0.4001, 0.984], ["O", 0.093, 0.4358, 0.6054], ["O", 0.9892, 0.0539, 0.7866], ["O", 0.1863, 0.2749, 0.8146], ["Al", 0.7792, 0.8534, 0.7574], ["O", 0.4937, 0.3496, 0.7007], ["O", 0.3444, 0.3552, 0.8721], ["O", 0.5122, 0.3217, 0.9448], ["O", 0.8418, 0.4635, 0.5569], ["O", 0.0999, 0.0443, 0.8543], ["Al", 0.8895, 0.199, 0.5761], ["O", 0.6635, 0.1235, 0.6645], ["O", 0.1362, 0.6127, 0.4556], ["Mg", 0.4645, 0.1975, 0.6771], ["O", 0.4174, 0.322, 0.7853], ["Al", 0.9123, 0.9199, 0.9253], ["O", 0.2141, 0.8584, 0.5576], ["Al", 0.8196, 0.6536, 0.9244], ["O", 0.136, 0.0936, 0.462], ["O", 0.8093, 0.8112, 0.5542], ["O", 0.9183, 0.0491, 0.5694], ["O", 0.4789, 0.4254, 0.5525], ["O", 0.6715, 0.9545, 0.8368], ["O", 0.8375, 0.1509, 0.7187], ["O", 0.5753, 0.8036, 0.5349], ["Al", 0.5221, 0.9596, 0.8505], ["Mg", 0.987, 0.9773, 0.6182], ["O", 0.0576, 0.1285, 0.7045], ["O", 0.5913, 0.6461, 0.4527], ["O", 0.3982, 0.6958, 0.6945], ["O", 0.3607, 0.053, 0.5929], ["O", 0.4315, 0.8979, 0.7559], ["O", 0.7861, 0.742, 0.4779], ["Mg", 0.8795, 0.6112, 0.7933], ["Mg", 0.9181, 0.4367, 0.6118], ["Mg", 0.8772, 0.6421, 0.5267], ["Al", 0.8604, 0.9442, 0.5322], ["Al", 0.7852, 0.3006, 0.8561], ["O", 0.2928, 0.1709, 0.6675], ["O", 0.6827, 0.6117, 0.5382], ["Al", 0.1922, 0.2519, 0.9502], ["O", 0.2754, 0.3936, 0.9535], ["O", 0.91, 0.7687, 0.9467], ["O", 0.6063, 0.5975, 0.6831], ["Mg", 0.6821, 0.1232, 0.8112], ["Al", 0.5872, 0.964, 0.5314], ["O", 0.0412, 0.2859, 0.9555], ["O", 0.0217, 0.6539, 0.7542], ["Mg", 0.2427, 0.7207, 0.6658], ["O", 0.0093, 0.8086, 0.6088], ["O", 0.4195, 0.4332, 0.4701], ["Al", 0.0199, 0.7728, 0.7195], ["O", 0.2002, 0.6529, 0.611], ["O", 0.796, 0.5767, 0.7421], ["O", 0.1991, 0.4986, 0.7716], ["O", 0.7826, 0.6679, 0.6135], ["Al", 0.9676, 0.4894, 0.8609], ["O", 0.652, 0.7732, 0.7405], ["O", 0.7306, 0.0158, 0.5147], ["Mg", 0.3809, 0.7977, 0.5116], ["O", 0.0588, 0.3817, 0.882], ["O", 0.1204, 0.6144, 0.9704], ["O", 0.2212, 0.2444, 0.58], ["Al", 0.2462, 0.1433, 0.6171], ["O", 0.7323, 0.724, 0.8851], ["Al", 0.5648, 0.9068, 0.7275], ["O", 0.6278, 0.4364, 0.6146], ["Al", 0.3708, 0.4754, 0.5181], ["Al", 0.68, 0.1319, 0.7225], ["O", 0.7845, 0.9967, 0.9416], ["O", 0.203, 0.1924, 0.9002], ["O", 0.0259, 0.5986, 0.8305], ["Al", 0.416, 0.914, 0.925], ["O", 0.5408, 0.1248, 0.5347], ["O", 0.8191, 0.9145, 0.6417], ["Mg", 0.1497, 0.1101, 0.8019], ["Al", 0.1725, 0.593, 0.509], ["Al", 0.9488, 0.0532, 0.7354], ["O", 0.6304, 0.1367, 0.9753], ["O", 0.7191, 0.5697, 0.9547], ["Mg", 0.655, 0.1131, 0.916], ["Al", 0.9496, 0.0463, 0.8403], ["O", 0.5525, 0.5127, 0.7568], ["O", 0.4653, 0.8161, 0.8566], ["O", 0.5739, 0.888, 0.6726], ["Mg", 0.4461, 0.519, 0.6913], ["O", 0.9161, 0.5371, 0.9097], ["Al", 0.6738, 0.9766, 0.6422], ["Al", 0.4054, 0.4105, 0.9185], ["O", 0.9347, 0.6948, 0.6807], ["O", 0.3771, 0.9199, 0.9787], ["Al", 0.4748, 0.3938, 0.6053]]}, "structure_after_r2scan": {"lattice_angstrom": [[11.336, 0.0, 0.0], [0.0, 11.336, 0.0], [0.0, 0.0, 32.547]], "sites_fractional": [["Ga", 0.0062, 0.0033, 0.4432], ["Ga", 0.2163, 0.1937, 0.431], ["Ga", 0.0142, 0.5093, 0.4357], ["Ga", 0.2209, 0.7341, 0.4323], ["Ga", 0.5265, 0.0113, 0.4437], ["Ga", 0.7298, 0.2391, 0.4347], ["Ga", 0.4962, 0.5124, 0.4333], ["Ga", 0.7363, 0.7202, 0.426], ["As", 0.1248, 0.3629, 0.3953], ["As", 0.383, 0.1117, 0.3958], ["As", 0.1084, 0.8731, 0.3919], ["As", 0.3676, 0.6297, 0.3905], ["As", 0.6226, 0.3793, 0.3926], ["As", 0.875, 0.1218, 0.3969], ["As", 0.6259, 0.8769, 0.393], ["As", 0.8807, 0.6122, 0.3882], ["Ga", 0.9964, 0.2462, 0.3495], ["Ga", 0.2474, 0.9938, 0.3498], ["Ga", 0.9961, 0.7487, 0.3464], ["Ga", 0.2491, 0.4958, 0.3491], ["Ga", 0.4977, 0.249, 0.3498], ["Ga", 0.7516, 0.9988, 0.3493], ["Ga", 0.4985, 0.7523, 0.3486], ["Ga", 0.7475, 0.4935, 0.3467], ["As", 0.125, 0.125, 0.3048], ["As", 0.375, 0.375, 0.3048], ["As", 0.125, 0.625, 0.3048], ["As", 0.375, 0.875, 0.3048], ["As", 0.625, 0.125, 0.3048], ["As", 0.875, 0.375, 0.3048], ["As", 0.625, 0.625, 0.3048], ["As", 0.875, 0.875, 0.3048], ["Ga", 0.0, 0.0, 0.2612], ["Ga", 0.25, 0.25, 0.2612], ["Ga", 0.0, 0.5, 0.2612], ["Ga", 0.25, 0.75, 0.2612], ["Ga", 0.5, 0.0, 0.2612], ["Ga", 0.75, 0.25, 0.2612], ["Ga", 0.5, 0.5, 0.2612], ["Ga", 0.75, 0.75, 0.2612], ["As", 0.125, 0.375, 0.2177], ["As", 0.375, 0.125, 0.2177], ["As", 0.125, 0.875, 0.2177], ["As", 0.375, 0.625, 0.2177], ["As", 0.625, 0.375, 0.2177], ["As", 0.875, 0.125, 0.2177], ["As", 0.625, 0.875, 0.2177], ["As", 0.875, 0.625, 0.2177], ["Ga", 0.0, 0.25, 0.1742], ["Ga", 0.25, 0.0, 0.1742], ["Ga", 0.0, 0.75, 0.1742], ["Ga", 0.25, 0.5, 0.1742], ["Ga", 0.5, 0.25, 0.1742], ["Ga", 0.75, 0.0, 0.1742], ["Ga", 0.5, 0.75, 0.1742], ["Ga", 0.75, 0.5, 0.1742], ["As", 0.125, 0.125, 0.1306], ["As", 0.375, 0.375, 0.1306], ["As", 0.125, 0.625, 0.1306], ["As", 0.375, 0.875, 0.1306], ["As", 0.625, 0.125, 0.1306], ["As", 0.875, 0.375, 0.1306], ["As", 0.625, 0.625, 0.1306], ["As", 0.875, 0.875, 0.1306], ["Ga", 0.0005, 0.9961, 0.0854], ["Ga", 0.2534, 0.251, 0.0874], ["Ga", 0.9976, 0.5054, 0.0883], ["Ga", 0.246, 0.7501, 0.0839], ["Ga", 0.5052, 0.9992, 0.0869], ["Ga", 0.7477, 0.2514, 0.0869], ["Ga", 0.4926, 0.5069, 0.0853], ["Ga", 0.7459, 0.7557, 0.086], ["As", 0.1263, 0.3817, 0.0473], ["As", 0.3901, 0.1353, 0.0464], ["As", 0.1203, 0.8736, 0.0386], ["As", 0.3668, 0.6259, 0.0362], ["As", 0.6203, 0.3797, 0.0446], ["As", 0.8695, 0.1201, 0.0434], ["As", 0.622, 0.8767, 0.0389], ["As", 0.883, 0.6397, 0.045], ["Ga", 0.9824, 0.2702, 0.0098], ["Ga", 0.2527, 0.0187, 0.0073], ["Ga", 0.0198, 0.7229, 0.9918], ["Ga", 0.2184, 0.5052, 0.9942], ["Ga", 0.5258, 0.2363, 0.9978], ["Ga", 0.7338, 0.0193, 0.9955], ["Ga", 0.458, 0.7924, 0.997], ["Ga", 0.7615, 0.503, 0.0093], ["Mg", 0.7025, 0.2412, 0.626], ["Mg", 0.6705, 0.4299, 0.5542], ["O", 0.8578, 0.4063, 0.8387], ["Mg", 0.6344, 0.4219, 0.9289], ["O", 0.8246, 0.4583, 0.6591], ["O", 0.2705, 0.0592, 0.7541], ["Al", 0.8996, 0.5184, 0.7018], ["Al", 0.894, 0.3588, 0.5154], ["O", 0.4681, 0.0492, 0.8157], ["Al", 0.1381, 0.5986, 0.7942], ["O", 0.5113, 0.0037, 0.9004], ["O", 0.9239, 0.8622, 0.7311], ["O", 0.0642, 0.6408, 0.5385], ["O", 0.8952, 0.2353, 0.6268], ["O", 0.8468, 0.1428, 0.844], ["O", 0.9824, 0.9284, 0.4942], ["O", 0.2133, 0.2847, 0.7304], ["O", 0.2444, 0.709, 0.8003], ["Al", 0.2772, 0.9052, 0.6033], ["Al", 0.8859, 0.7444, 0.6375], ["Al", 0.2118, 0.1373, 0.7111], ["Mg", 0.5476, 0.6768, 0.8972], ["Al", 0.1227, 0.7175, 0.5807], ["Al", 0.9001, 0.3795, 0.9398], ["Al", 0.1457, 0.4261, 0.7222], ["Al", 0.6877, 0.1501, 0.5148], ["Al", 0.1373, 0.3282, 0.5613], ["O", 0.5168, 0.059, 0.7233], ["Al", 0.5064, 0.0885, 0.5861], ["Al", 0.5493, 0.332, 0.7539], ["O", 0.4937, 0.9203, 0.4885], ["O", 0.1593, 0.9986, 0.6208], ["O", 0.6534, 0.2117, 0.763], ["O", 0.7782, 0.3165, 0.9136], ["Al", 0.4863, 0.7455, 0.6527], ["O", 0.5741, 0.6762, 0.6149], ["O", 0.8221, 0.754, 0.8039], ["O", 0.2097, 0.5104, 0.684], ["Al", 0.4194, 0.0224, 0.7641], ["Al", 0.6852, 0.7107, 0.5776], ["O", 0.213, 0.4236, 0.5253], ["O", 0.7464, 0.2078, 0.5641], ["Al", 0.1587, 0.01, 0.901], ["O", 0.8935, 0.9041, 0.8702], ["O", 0.9431, 0.4733, 0.4843], ["O", 0.3712, 0.4383, 0.631], ["Mg", 0.9425, 0.2343, 0.688], ["Mg", 0.1552, 0.9226, 0.5075], ["O", 0.608, 0.9672, 0.5936], ["Mg", 0.4682, 0.2259, 0.8398], ["Al", 0.2087, 0.2732, 0.8672], ["O", 0.3317, 0.6107, 0.5161], ["Al", 0.654, 0.689, 0.4998], ["O", 0.0513, 0.9626, 0.9346], ["Al", 0.6941, 0.5386, 0.6411], ["O", 0.627, 0.1347, 0.4604], ["Al", 0.6565, 0.5819, 0.7362], ["O", 0.4958, 0.5127, 0.9073], ["O", 0.5115, 0.2173, 0.6159], ["O", 0.1726, 0.7786, 0.7106], ["O", 0.2778, 0.9075, 0.8941], ["O", 0.6362, 0.2166, 0.8579], ["O", 0.7016, 0.9568, 0.7491], ["O", 0.9962, 0.2654, 0.5434], ["O", 0.4849, 0.7742, 0.9417], ["O", 0.2584, 0.8231, 0.4762], ["O", 0.7794, 0.2738, 0.4901], ["Al", 0.7743, 0.8184, 0.8504], ["O", 0.9987, 0.3967, 0.709], ["O", 0.1769, 0.1513, 0.9906], ["Mg", 0.302, 0.7899, 0.8484], ["Al", 0.2761, 0.3228, 0.7794], ["O", 0.3542, 0.8116, 0.6343], ["Al", 0.2204, 0.4828, 0.6305], ["Mg", 0.3179, 0.7514, 0.7449], ["O", 0.8652, 0.3863, 0.9925], ["O", 0.0999, 0.4107, 0.606], ["O", 0.9846, 0.0297, 0.7861], ["O", 0.2079, 0.2322, 0.8156], ["Al", 0.7863, 0.8232, 0.7573], ["O", 0.5, 0.3261, 0.7025], ["O", 0.357, 0.3191, 0.8751], ["O", 0.5058, 0.3154, 0.9489], ["O", 0.8489, 0.4417, 0.558], ["O", 0.0991, 0.0264, 0.852], ["Al", 0.8974, 0.1754, 0.5762], ["O", 0.6665, 0.0998, 0.665], ["O", 0.1383, 0.6028, 0.4567], ["Mg", 0.4724, 0.1746, 0.6777], ["O", 0.4256, 0.2962, 0.7859], ["Al", 0.9125, 0.9081, 0.9259], ["O", 0.2129, 0.8369, 0.5598], ["Al", 0.8244, 0.6381, 0.9248], ["O", 0.1383, 0.0886, 0.4631], ["O", 0.8164, 0.7904, 0.5559], ["O", 0.9259, 0.0253, 0.5704], ["O", 0.4847, 0.4044, 0.5512], ["O", 0.6756, 0.9347, 0.8378], ["O", 0.8409, 0.1229, 0.7182], ["O", 0.5819, 0.7832, 0.5367], ["Al", 0.5256, 0.9391, 0.8506], ["Mg", 0.9926, 0.9543, 0.6195], ["O", 0.0623, 0.0988, 0.7046], ["O", 0.5926, 0.6373, 0.4537], ["O", 0.4066, 0.6694, 0.6937], ["O", 0.3665, 0.0298, 0.5932], ["O", 0.44, 0.8678, 0.7565], ["O", 0.791, 0.7289, 0.4787], ["Mg", 0.8882, 0.5853, 0.7953], ["Mg", 0.9252, 0.4126, 0.6123], ["Mg", 0.8839, 0.6204, 0.5271], ["Al", 0.8666, 0.9225, 0.5326], ["Al", 0.7854, 0.2809, 0.8598], ["O", 0.3004, 0.1476, 0.6674], ["O", 0.691, 0.5921, 0.5385], ["Al", 0.1722, 0.2513, 0.9509], ["O", 0.2658, 0.3876, 0.953], ["O", 0.91, 0.7571, 0.9471], ["O", 0.6141, 0.5606, 0.6851], ["Mg", 0.6902, 0.1029, 0.8124], ["Al", 0.5956, 0.9427, 0.5317], ["O", 0.0209, 0.2877, 0.9532], ["O", 0.0302, 0.6257, 0.7557], ["Mg", 0.2499, 0.6959, 0.6662], ["O", 0.0169, 0.7848, 0.6121], ["O", 0.4219, 0.4188, 0.4689], ["Al", 0.0279, 0.7425, 0.7204], ["O", 0.2057, 0.6273, 0.6124], ["O", 0.8071, 0.5482, 0.7435], ["O", 0.2033, 0.4655, 0.7732], ["O", 0.7886, 0.6438, 0.6151], ["Al", 0.9855, 0.4625, 0.8641], ["O", 0.6599, 0.7415, 0.741], ["O", 0.7381, 0.9959, 0.5152], ["Mg", 0.3927, 0.7769, 0.509], ["O", 0.0946, 0.3665, 0.878], ["O", 0.1204, 0.6135, 0.9723], ["O", 0.2308, 0.2247, 0.5798], ["Al", 0.2537, 0.1224, 0.6168], ["O", 0.7335, 0.7074, 0.8868], ["Al", 0.5729, 0.8743, 0.7281], ["O", 0.6336, 0.4131, 0.6137], ["Al", 0.3758, 0.4572, 0.5174], ["Al", 0.6836, 0.1038, 0.7232], ["O", 0.7864, 0.9872, 0.9427], ["O", 0.2046, 0.1631, 0.9071], ["O", 0.0321, 0.5764, 0.8326], ["Al", 0.41, 0.9049, 0.9244], ["O", 0.5475, 0.102, 0.5353], ["O", 0.8236, 0.8895, 0.6436], ["Mg", 0.1507, 0.0792, 0.7984], ["Al", 0.1776, 0.5755, 0.5092], ["Al", 0.9505, 0.024, 0.7342], ["O", 0.6271, 0.1276, 0.9759], ["O", 0.7234, 0.5556, 0.9557], ["Mg", 0.6502, 0.1044, 0.9157], ["Al", 0.9485, 0.0272, 0.8395], ["O", 0.5717, 0.4825, 0.763], ["O", 0.4689, 0.7967, 0.8583], ["O", 0.5795, 0.8623, 0.6733], ["Mg", 0.4496, 0.4909, 0.6882], ["O", 0.9215, 0.5161, 0.9122], ["Al", 0.6787, 0.9527, 0.6431], ["Al", 0.3991, 0.3954, 0.92], ["O", 0.9417, 0.6656, 0.6818], ["O", 0.3621, 0.9271, 0.9769], ["Al", 0.4817, 0.3696, 0.6036]]}, "definitions": "The barrier for holes is the channel's valence edge less the insulator's, and that for electrons is the insulator's conduction edge less the channel's. By our own rule, the glass's valence edge passes over one filled level for every 20 anions, which in oxides usually puts it 0.2 to 0.7 eV under the highest, and with nitrogen can put it further. Its conduction edge passes over up to as many empty levels that are spread over fewer than ten atoms.", "run_times": ["r²SCAN and HSE06 on the channel's crystal in our DFT code (8 atoms): 46 s on 16 vCPUs (Intel Xeon).", "melt, quench and vibrations of the glass with PET-MAD, 6 runs (127 atoms): 1,155 to 2,069 s each on 4 vCPUs (AMD EPYC, Intel Xeon).", "r²SCAN relaxation of the glass in our DFT code, 6 runs (127 atoms): 81 to 301 s each on 16 vCPUs (AMD EPYC, Intel Xeon).", "levels of the glass in our DFT code, once with HSE06 and twice with dielectric-dependent PBE0, 6 runs (127 atoms): 262 to 543 s each on 16 vCPUs (Intel Xeon).", "melt and quench of the insulator on the channel with PET-MAD, 10 runs (255 atoms): 782 to 1,379 s each on 16 vCPUs (AMD EPYC, Intel Xeon).", "r²SCAN relaxation of the stack in our DFT code, 10 runs (255 atoms): 209 to 495 s each on 16 vCPUs (Intel Xeon)."]}